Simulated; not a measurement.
{"formula": "Zr4RhAg", "space_group": "P4/mmm", "property": "Bader charges", "method": {"name": "r²SCAN, with Bader's analysis of the density", "program": "our DFT code", "known_error": "In our tests on over 100 crystals, our DFT code's and VASP's mean charges of an element differed by 0.01 e in the median, and by about 0.3 e at most, in perchlorates, where our DFT code's match a calculation with all the electrons."}, "notes": ["Sites are numbered by element in the order of the structure's list, and are given only where an element's atoms differ by 0.05 e or more.", "A Bader charge is not an oxidation state: in a salt it's usually smaller, and in an alloy it also counts how the atoms share the space.", "Our own script averages the atoms' charges, and gives any maximum of the density on a bond between two like atoms of a non-metal or metalloid to those atoms.", "Electrons between the atoms, as in an electride, count as an atom's unless the density has a maximum there."], "values": {"mean_charges_e": {"Zr": 0.72, "Rh": -1.72, "Ag": -1.16}, "charges_of_unlike_sites_e": {"Zr1": 0.44, "Zr2": 1.0}, "mean_basin_volumes_Å3": {"Zr": 18.7, "Rh": 23.2, "Ag": 24.2}}, "structure": {"cell": {"a": 3.289, "c": 11.283}, "sites": [["Zr", "2g", 0, 0, 0.3287], ["Zr", "2h", 0.5, 0.5, 0.1452], ["Rh", "1a", 0, 0, 0], ["Ag", "1d", 0.5, 0.5, 0.5]], "relaxed_in": "r²SCAN", "starting_structure": "a calculated one from the Open Quantum Materials Database"}, "ground_state": {"method": "r²SCAN", "program": "our DFT code", "energy_above_hull_meV_per_atom": 0, "magnetic_order": "none"}, "run_times": {"this_property": ["Our DFT code, r²SCAN single point with Bader charges (6 atoms, 726 k-points): 17 s on 4 vCPUs (AMD EPYC)."]}}